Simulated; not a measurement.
{"formula": "RbNiCr2O8", "space_group": "P-3", "property": "refractive index and optical absorption", "method": {"name": "r²SCAN+U by independent particles, moved to HSE06's gap, without excitons, local fields, phonons or spin–orbit coupling", "program": "dft", "known_error": "We have no test on magnets, and in our tests on 54 other crystals with direct gaps over 1.2 eV, it missed the refractive index measured below the gap by 3% on average."}, "notes": ["The onsets share the error of HSE06's gap. In our tests on 44 magnetic insulators of 3d metals, HSE06 missed the measured gap, mostly an edge of absorption, by 0.7 eV on average, and was usually too wide.", "The remaining notes are on the crystal's structure and ground state.", "In our tests on oxides, the gap in r²SCAN with a U missed measured ones by 0.5 eV on average, and was about as often too wide as too narrow.", "r²SCAN+U can choose the wrong magnetic order, or give one to a crystal that really has none."], "caution": "Some of these results are doubtful; see the notes after them.", "values": {"refractive_index_at_long_wavelengths": 2.2, "electronic_permittivity": 4.86, "refractive_index_at_589_nm": 2.51, "refractive_index_at_589_nm_by_polarisation": {"across c": 2.6, "along c": 2.31}, "birefringence_at_long_wavelengths": 0.205, "birefringence_at_589_nm": 0.549, "abbe_number": null, "onset_of_direct_absorption_at_1_per_μm_eV": 2.03, "onset_above_band_gap_eV": 0.06, "onset_of_direct_absorption_at_10_per_μm_eV": 2.43, "direct_absorption_at_589_nm_per_μm": 2.1, "efficiency_of_an_ideal_solar_cell_0.5_μm_thick_by_direct_absorption_percent": 20.1}, "structure": {"cell": {"a": 5.053, "c": 7.911}, "sites": [["Rb", "1a", 0, 0, 0], ["Ni", "1b", 0, 0, 0.5], ["Cr", "2d", "1/3", "2/3", 0.2921], ["O", "2d", "1/3", "2/3", 0.0892], ["O", "6g", 0.0515, 0.3299, 0.3549]], "relaxed_in": "r²SCAN+U (U = 2.4 eV on Ni and 1 eV on Cr)", "starting_structure": "a calculated one from the Alexandria database"}, "ground_state": {"method": "r²SCAN+U", "program": "dft", "energy_above_hull_meV_per_atom": 72, "magnetic_order": "ferromagnetic", "kind_of_order_is_decided_in_this_method": false}, "notes_on_the_results": {"notes": ["Every transition is moved up by 1.26 eV, which makes the least direct gap 2.00 eV, as in HSE06. The band gap in HSE06 is 1.97 eV, and without phonons nothing is absorbed between the two.", "The transition across r²SCAN+U's least direct gap, at L, is forbidden or nearly so: its Kane energy 2|p|²/m is under 0.01 eV. No transition at that point up to 3.0 eV higher has a mean Kane energy of 1 eV.", "Some polarisation reaches 1 per μm at 2.01 eV, and at 2.40 eV all of them do, a spread of 0.39 eV. By axis, it is first reached at 2.02 eV across c and 2.37 eV along c.", "Up to 9 eV, the mean ε₂, smoothed by 0.1 eV, has peaks of 3.3 at 2.8 eV, 5.0 at 4.5 eV and 5.8 at 6.5 eV.", "Light of 589 nm lies above the direct gap, so the index there is the real part of a complex one, which we haven't tested and which can change fast with the wavelength. The mean index rises by 0.1222 from 656 to 486 nm, for an Abbe number of 12.3, which doesn't count, since the crystal absorbs at or near those wavelengths.", "Sunlight (AM1.5G) offers 15.3 mA/cm² above the band gap of 1.97 eV, of which a film 500 nm thick on a mirror, with no reflection at its front, absorbs 13.1. With only the radiative loss of a perfect absorber with that gap, a film's efficiency would be 20.1%. That is as uncertain as the absorption near the edge.", "The shift exceeds the gap that it corrects, so the strength of the absorption near the edge is uncertain. Where that absorption is strong, the index is uncertain too, even at long wavelengths. In a magnet one shift for all transitions is crude, and those within an ion's own shell, which colour many such crystals, are missing. Its magnetic order, with its orbitals, has less symmetry than the given structure, and so adds to any difference between polarisations. Domains, or warmth, would average that part out.", "The order of its spins splits polarisations that the given structure makes alike, so the spread of the onsets is unsure, and the birefringence may owe something to that order.", "The remaining notes are on the crystal's structure and ground state.", "The magnetic order is undecided, since the lowest states are too close to rank with confidence.", "A distortion to a lower symmetry strains the crystal by up to 2.4% and shifts atoms by up to 0.09 Å, which is averaged out in the structure that is given."]}, "run_times": {"this_property": ["HSE06 single point with band energies (12 atoms, 48 k-points, bands at 6 k-points, spin-polarised): 39 s on 16 vCPUs (AMD EPYC).", "r²SCAN+U single point with independent-particle optics (12 atoms, 256 k-points, 105 bands, k·p interpolation between the k-points, spin-polarised): 95 s on 16 vCPUs (Intel Xeon).", "r²SCAN+U single point with independent-particle optics (12 atoms, 256 k-points, 1 k-point for the optics, 32 empty bands, spin-polarised): 1.7 min on 16 vCPUs (Intel Xeon).", "Together these used 63 vCPU-minutes."]}}